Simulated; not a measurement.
{"formula": "Li2MnUCl8", "space_group": "P2/m", "property": "band gap", "method": {"name": "HSE06, without phonons or spin–orbit coupling", "program": "dft", "known_error": "We have no test on such magnets, and in our tests on four magnetic dioxides of actinides HSE06 missed the measured gap by 0.3 eV on average."}, "notes": ["Whether the gap is direct is judged in the zone of the magnetic cell, which is twice as large as the crystal's primitive cell and folds its bands.", "Excitations within a partly filled d shell can absorb light far below this gap.", "Spin–orbit coupling, which is left out, splits a partly filled f shell, and may change this gap markedly.", "The remaining notes are on the crystal's structure and ground state.", "A partly filled 5f shell has several states in r²SCAN, and a calculation can end in one that is up to 0.1 eV per atom above the lowest, with another gap and another ranking of the magnetic orders. In our tests against measurement, r²SCAN bound uranium's fluorides and chlorides too strongly, by 0.06 to 0.24 eV per atom, and most at its highest valences.", "The ground state's moments on uranium are the spins alone, without the orbital moments that spin–orbit coupling brings. The real moments on uranium, and their order, may be quite different, or they may vanish.", "r²SCAN puts the filled 5f levels of uranium too high and the empty ones too low, so the real gap may be much wider than r²SCAN's, as it was by 1.5 to 2 eV in our tests of three dioxides.", "r²SCAN+U+rVV10 can choose the wrong magnetic order, or give one to a crystal that really has none."], "caution": "The crystal's structure or ground state is in some doubt; see the notes after the results.", "values": {"band_gap_eV": 3.11, "gap_type": "direct", "least_direct_gap_eV": 3.11, "band_gap_with_spin_orbit_eV": null, "sizes_of_the_largest_moments_within_atomic_spheres_μB": {"Mn": 4.45, "U": 1.84}}, "structure": {"cell": {"a": 5.942, "b": 7.686, "c": 6.176, "beta": 93.35}, "sites": [["Li", "2i", 0, 0.2189, 0], ["Mn", "1g", 0.5, 0, 0.5], ["U", "1h", 0.5, 0.5, 0.5], ["Cl", "2m", 0.2367, 0, 0.1799], ["Cl", "2n", 0.2225, 0.5, 0.161], ["Cl", "4o", 0.2644, 0.2468, 0.6693]], "relaxed_in": "r²SCAN+U+rVV10 (U = 1.7 eV on Mn)", "starting_structure": "a calculated one from the Alexandria database"}, "ground_state": {"method": "r²SCAN+U+rVV10", "program": "dft", "energy_above_hull_meV_per_atom": 49, "band_gap_eV": 1.06, "band_gap_with_spin_orbit_eV": 0.94, "magnetic_order": "antiferromagnetic", "kind_of_order_is_decided_in_this_method": false}, "notes_on_the_results": {"notes": ["HSE06 with spin–orbit coupling isn't set up here for magnets. The change that the coupling makes in r²SCAN+U+rVV10 would leave a gap of 2.99 eV, but what it does to this partly filled shell there needn't hold in HSE06.", "The remaining notes are on the crystal's structure and ground state.", "The magnetic order is undecided, since the lowest states are too close to rank with confidence."]}, "run_times": {"this_property": ["HSE06 single point with band energies, 2 runs (24 atoms, 18 k-points, bands at 6 k-points, spin-polarised): 9.2 to 20 min each on 32 vCPUs (Intel Xeon).", "PBEsol+U single point, 2 runs (24 atoms, 4 k-points, spin-polarised): 15 s to 2.7 min each on 4 vCPUs (Intel Xeon).", "PBEsol+U search for the lowest filling of the orbitals (24 atoms, 4 k-points, spin-polarised, light settings): 77 s on 4 vCPUs (Intel Xeon).", "Together these used 16 vCPU-hours."]}}